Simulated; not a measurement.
{"material": "amorphous SiO₂/largely crystalline HfO₂ with an oxide layer of U", "family": "dipole layers between amorphous silica and largely crystalline hafnia", "design": {"dopant": "U", "codopant": null, "share": 50}, "added_cations_1e14_per_cm2": {"U": 7.26}, "method": "Learned potentials made this structure. NEP89 quenched the two films, and PET-MAD relaxed them, and then, with every mass set to 25 u, melted the middle of the stack at 5000 K, held it at 3200 K for 4.5 ps, cooled it to 1400 K in 9 ps and then to 100 K, and relaxed it. r²SCAN at 500 eV (PAW, Γ point, dipole correction) then relaxed it for up to 12 steps, towards 0.12 eV/Å. Atoms tagged 0 stayed where the potentials put them, and those tagged 2 moved as one body. The undoped stacks' and crystalline oxides' values were calculated beforehand in the DFT code, with the same PAW files. A threshold shift is the vacuum step of a blank, which is the same stack with a layer of HfO₂, less this stack's.", "check_against_measurements": "This method missed its check: for six elements, differences between mean shifts were 0.32 V off, where 0.25 was allowed and predicting no change gives 0.44. That supports a large change's direction, and not its size. The other quantities are unchecked. No measured shift was compared for U.", "limits": "There is no silicon channel, gate metal or fixed charge, and the layer was put at the interface by hand. The potentials have no explicit long-range electrostatics. PET-MAD's energies favour large dipoles more than r²SCAN's do, so it probably exaggerates differences between layers. The slab's free faces can set its gap. The melt's height is fixed by an assumed volume for each oxide, which the added thickness mostly repeats.", "note": "This is one small glass. Its step scatters from glass to glass by 0.6 to 1.2 V, depending on the layer, so only the mean of many is a prediction. A state's shares are as the DFT code divides it among the atoms, and another division would give other shares.", "zero_of_the_shifts": "The blank only adds HfO₂ to HfO₂, which should shift nothing, yet its vacuum step lies 0.26 ± 0.05 V from that of the stack with no layer, for an unknown cause. So the zero of these shifts is unsure by about that much, and those from the blank were mostly more negative than the measured ones.", "threshold_shift_of_all_cells_V": {"mean": -0.264, "standard_error": 0.067, "cells": 119, "mean_from_the_stack_with_no_layer": -0.005}, "r2SCAN": {"vacuum_step_hafnia_less_silica_eV": -1.627, "slab_gap_eV": 1.405, "highest_filled_state_shares": {"Si": 0.0, "O": 0.95, "Hf": 0.05, "U": 0.0}, "lowest_empty_state_shares": {"Si": 0.0, "O": 0.08, "Hf": 0.0, "U": 0.92}, "threshold_shift_V": 0.101, "largest_force_left_eV_per_angstrom": 0.194, "dopants": {"U": {"effective_coordination_number": 4.16, "oxygen_bond_angstrom": 1.984, "share_of_its_oxygens_on_Si": 0.21, "share_of_its_oxygens_on_Hf": 0.42}}, "Si_O_Si_bridges": 42, "oxygens_on_one_Si": 12, "O_O_bonds": 0}, "structure_from_the_learned_potentials": {"cell_angstrom": [10.5, 10.5, 31.0], "elements": "Si Si O O Si O Si O Si Si O O O O O O Si O O Si O O Si O O O O O Si O O O O Si O O Si Si O O Si O Si Si O O Si Si O O O O O O Si O O O O O O O Si O O Si O Si Si O O Si O O O Hf Hf O Hf Hf O Hf Hf O O O O O O Hf O O O O O O O O O Hf Hf O O O Hf Hf O O O Hf O O O O Hf O Hf O O Hf Hf O Hf Hf Hf Hf O O O O O Hf O Hf O O O O O Hf O O O Hf O O O U O O O O U U O O O U U U O O O O O O O O O O U O O O U O", "tags": "10101111000111100010000110110000000110011110001110101001110001100001000111221222111212212211122122212112111212222121112212112121112222112121112211111111111111111111111111111111", "positions_angstrom": [[1.328, 2.162, 12.281], [3.743, 7.962, 6.326], [8.463, 0.083, 13.09], [6.683, 7.696, 8.221], [7.587, 0.831, 14.306], [1.193, 7.766, 9.691], [6.107, 8.321, 11.424], [2.706, 5.6, 9.339], [7.82, 4.75, 7.379], [2.595, 2.684, 7.656], [5.491, 1.182, 6.492], [3.452, 0.19, 14.418], [6.002, 4.419, 16.277], [8.723, 7.904, 15.719], [6.069, 9.642, 10.446], [7.615, 5.301, 8.898], [2.109, 6.927, 8.636], [10.08, 1.79, 8.492], [6.2, 6.913, 10.598], [6.416, 6.373, 9.106], [4.412, 10.348, 8.455], [3.906, 3.559, 7.975], [4.159, 0.345, 6.918], [7.457, 8.315, 12.36], [4.404, 1.165, 10.686], [9.396, 4.462, 7.216], [2.696, 2.751, 11.718], [6.109, 0.071, 14.446], [6.806, 7.455, 6.609], [1.114, 6.364, 7.504], [6.284, 1.548, 8.989], [2.072, 2.208, 9.092], [2.573, 7.153, 5.474], [4.028, 4.717, 9.096], [5.128, 5.672, 8.443], [5.625, 7.838, 19.785], [10.459, 8.836, 9.559], [6.64, 1.864, 7.424], [7.368, 5.939, 6.354], [1.471, 0.653, 12.856], [1.812, 4.258, 14.367], [3.452, 4.243, 14.248], [8.863, 9.136, 12.408], [9.496, 8.738, 6.681], [3.752, 9.564, 6.026], [1.523, 3.654, 6.982], [4.778, 0.461, 15.279], [0.718, 1.394, 9.548], [4.576, 3.94, 10.392], [0.493, 5.216, 5.286], [2.142, 8.529, 13.449], [6.892, 3.44, 7.146], [6.817, 2.101, 18.18], [9.544, 8.254, 8.243], [1.056, 6.641, 5.912], [9.848, 8.246, 13.384], [0.754, 10.265, 9.416], [0.326, 1.944, 11.016], [3.296, 7.754, 7.891], [2.926, 1.389, 6.765], [8.011, 1.134, 7.026], [9.524, 9.048, 10.899], [2.028, 10.097, 13.932], [10.473, 7.84, 5.729], [5.292, 7.533, 5.994], [9.605, 1.288, 6.998], [10.063, 10.273, 6.616], [5.347, 0.38, 9.665], [0.107, 3.94, 6.278], [7.954, 8.522, 6.139], [10.096, 2.412, 5.89], [4.223, 2.645, 11.3], [0.566, 2.282, 22.036], [0.567, 9.252, 22.082], [1.937, 4.029, 23.897], [8.657, 0.528, 25.279], [7.122, 2.205, 20.39], [4.655, 7.534, 23.703], [3.41, 0.53, 25.288], [6.071, 2.28, 24.178], [1.902, 7.693, 16.272], [1.81, 9.074, 20.332], [8.318, 0.966, 17.644], [9.908, 4.032, 23.692], [8.599, 0.845, 19.783], [9.906, 0.531, 23.696], [4.706, 2.284, 25.655], [8.163, 7.512, 20.041], [4.656, 0.534, 23.7], [0.824, 5.78, 24.178], [8.559, 2.204, 21.856], [5.768, 6.02, 21.84], [8.569, 9.419, 21.578], [9.905, 7.532, 23.693], [1.936, 7.532, 23.898], [2.935, 9.017, 18.602], [9.954, 2.283, 25.652], [7.514, 9.281, 25.702], [7.514, 5.776, 25.707], [7.117, 9.334, 20.11], [6.071, 9.28, 24.18], [1.801, 5.185, 18.12], [10.393, 8.738, 17.641], [2.263, 2.281, 25.714], [9.57, 7.567, 21.639], [9.866, 0.578, 21.545], [0.479, 5.769, 21.974], [2.264, 9.281, 25.713], [3.391, 9.44, 21.487], [3.408, 7.531, 25.29], [7.186, 0.53, 23.887], [4.656, 4.038, 23.703], [1.936, 0.531, 23.9], [5.885, 0.453, 20.034], [0.823, 2.28, 24.182], [3.987, 2.377, 18.693], [6.967, 5.829, 20.259], [5.754, 5.539, 13.841], [9.955, 9.277, 25.653], [8.66, 7.527, 25.279], [9.5, 4.036, 21.64], [7.513, 2.278, 25.701], [4.712, 0.509, 21.664], [4.543, 7.625, 21.527], [0.822, 9.28, 24.181], [5.541, 3.531, 14.25], [7.186, 4.03, 23.888], [1.348, 2.434, 18.292], [3.23, 6.001, 11.796], [7.639, 6.287, 17.801], [7.183, 7.528, 23.895], [3.408, 4.03, 25.289], [9.955, 5.778, 25.65], [8.659, 4.028, 25.278], [8.447, 5.826, 21.809], [5.907, 2.16, 21.994], [4.706, 5.781, 25.664], [7.746, 9.488, 18.185], [2.263, 5.781, 25.709], [1.365, 5.747, 20.099], [4.882, 8.206, 12.44], [1.359, 3.736, 15.823], [4.708, 9.283, 25.659], [6.069, 5.778, 24.186], [2.708, 4.246, 20.518], [0.236, 3.842, 20.049], [9.35, 2.815, 17.35], [0.528, 7.794, 15.017], [0.358, 7.692, 20.064], [0.898, 9.888, 15.084], [10.212, 6.041, 16.429], [5.883, 9.231, 22.039], [7.218, 6.586, 15.067], [5.058, 3.458, 17.641], [7.24, 2.407, 14.18], [5.654, 4.533, 19.204], [8.317, 0.582, 15.735], [0.22, 4.224, 17.509], [9.107, 7.473, 17.89], [4.171, 8.134, 17.312], [6.133, 7.704, 16.081], [3.15, 1.721, 21.479], [2.812, 7.09, 20.665], [1.486, 5.867, 14.128], [7.93, 4.031, 20.197], [4.616, 9.987, 16.618], [4.169, 6.371, 17.691], [4.016, 7.367, 15.027], [9.954, 5.74, 18.938], [4.842, 2.053, 15.724], [3.651, 6.687, 13.363], [5.182, 2.717, 12.559], [0.924, 3.289, 13.368], [0.915, 0.414, 20.12], [1.954, 2.441, 20.128], [8.398, 5.519, 14.274]]}, "structure_after_r2SCAN": {"cell_angstrom": [10.5, 10.5, 31.0], "elements": "Si Si O O Si O Si O Si Si O O O O O O Si O O Si O O Si O O O O O Si O O O O Si O O Si Si O O Si O Si Si O O Si Si O O O O O O Si O O O O O O O Si O O Si O Si Si O O Si O O O Hf Hf O Hf Hf O Hf Hf O O O O O O Hf O O O O O O O O O Hf Hf O O O Hf Hf O O O Hf O O O O Hf O Hf O O Hf Hf O Hf Hf Hf Hf O O O O O Hf O Hf O O O O O Hf O O O Hf O O O U O O O O U U O O O U U U O O O O O O O O O O U O O O U O", "tags": "10101111000111100010000110110000000110011110001110101001110001100001000111221222111212212211122122212112111212222121112212112121112222112121112211111111111111111111111111111111", "positions_angstrom": [[1.412, 2.132, 12.299], [3.743, 7.962, 6.326], [8.565, -0.017, 13.228], [6.683, 7.696, 8.221], [7.662, 0.743, 14.404], [1.204, 7.774, 9.688], [6.169, 8.336, 11.383], [2.714, 5.609, 9.365], [7.82, 4.75, 7.379], [2.595, 2.684, 7.656], [5.491, 1.182, 6.492], [3.482, 0.216, 14.503], [6.19, 4.357, 16.384], [8.951, 7.851, 15.875], [6.127, 9.638, 10.398], [7.615, 5.301, 8.898], [2.109, 6.927, 8.636], [10.08, 1.79, 8.492], [6.234, 6.906, 10.603], [6.416, 6.373, 9.106], [4.412, 10.348, 8.455], [3.906, 3.559, 7.975], [4.159, 0.345, 6.918], [7.487, 8.332, 12.34], [4.473, 1.148, 10.729], [9.396, 4.462, 7.216], [2.792, 2.715, 11.767], [6.153, 0.032, 14.501], [6.806, 7.455, 6.609], [1.114, 6.364, 7.504], [6.284, 1.548, 8.989], [2.072, 2.208, 9.092], [2.573, 7.153, 5.474], [4.028, 4.717, 9.096], [5.128, 5.672, 8.443], [5.951, 7.499, 20.056], [10.465, 8.833, 9.563], [6.64, 1.864, 7.424], [7.368, 5.939, 6.354], [1.535, 0.623, 12.89], [1.977, 4.235, 14.367], [3.61, 4.2, 14.301], [8.935, 9.057, 12.459], [9.496, 8.738, 6.681], [3.752, 9.564, 6.026], [1.523, 3.654, 6.982], [4.834, 0.444, 15.343], [0.723, 1.394, 9.548], [4.603, 3.926, 10.374], [0.493, 5.216, 5.286], [2.289, 8.499, 13.493], [6.892, 3.44, 7.146], [6.987, 2.002, 18.336], [9.544, 8.254, 8.243], [1.056, 6.641, 5.912], [9.906, 8.118, 13.39], [0.75, 10.268, 9.418], [0.394, 1.936, 11.044], [3.296, 7.754, 7.891], [2.926, 1.389, 6.765], [8.011, 1.134, 7.026], [9.575, 9.034, 10.935], [2.105, 10.063, 13.955], [10.473, 7.84, 5.729], [5.292, 7.533, 5.994], [9.605, 1.288, 6.998], [10.063, 10.273, 6.616], [5.366, 0.372, 9.654], [0.107, 3.94, 6.278], [7.954, 8.522, 6.139], [10.096, 2.412, 5.89], [4.312, 2.644, 11.309], [0.838, 2.092, 22.168], [0.81, 9.04, 22.248], [2.2, 3.814, 24.069], [8.92, 0.313, 25.451], [7.396, 1.995, 20.575], [4.919, 7.319, 23.876], [3.673, 0.316, 25.461], [6.334, 2.065, 24.351], [2.274, 7.838, 16.242], [2.099, 8.888, 20.519], [8.502, 0.858, 17.784], [10.171, 3.818, 23.865], [8.946, 0.809, 19.889], [10.17, 0.316, 23.869], [4.969, 2.069, 25.827], [8.484, 7.239, 20.136], [4.919, 0.319, 23.873], [1.087, 5.566, 24.351], [8.811, 1.995, 22.066], [6.014, 5.767, 22.09], [8.83, 9.217, 21.649], [10.168, 7.317, 23.866], [2.2, 7.317, 24.071], [3.206, 8.893, 18.817], [10.218, 2.068, 25.825], [7.778, 9.066, 25.875], [7.777, 5.561, 25.88], [7.34, 9.031, 20.257], [6.334, 9.066, 24.353], [2.218, 4.674, 18.351], [10.742, 8.692, 17.798], [2.527, 2.066, 25.886], [9.856, 7.373, 21.793], [10.111, 0.381, 21.693], [0.738, 5.548, 22.093], [2.528, 9.066, 25.886], [3.662, 9.176, 21.716], [3.672, 7.316, 25.463], [7.449, 0.315, 24.059], [4.919, 3.823, 23.875], [2.199, 0.316, 24.073], [6.206, 0.219, 20.203], [1.087, 2.065, 24.354], [4.219, 2.334, 18.83], [7.188, 5.648, 20.511], [5.946, 5.497, 13.966], [10.219, 9.062, 25.825], [8.923, 7.312, 25.452], [9.739, 3.836, 21.825], [7.776, 2.063, 25.874], [5.01, 0.266, 21.836], [4.788, 7.389, 21.747], [1.086, 9.065, 24.354], [5.686, 3.483, 14.264], [7.45, 3.816, 24.061], [1.487, 2.11, 18.365], [3.437, 5.929, 11.891], [8.115, 6.109, 17.683], [7.446, 7.313, 24.067], [3.672, 3.815, 25.462], [10.218, 5.563, 25.822], [8.922, 3.813, 25.45], [8.717, 5.641, 22.004], [6.154, 1.933, 22.163], [4.969, 5.566, 25.837], [8.062, 9.344, 18.388], [2.526, 5.566, 25.882], [1.655, 5.548, 20.25], [4.897, 8.236, 12.353], [1.512, 3.734, 15.847], [4.971, 9.068, 25.832], [6.332, 5.563, 24.358], [2.875, 3.985, 20.861], [0.436, 3.625, 20.146], [9.554, 2.68, 17.456], [0.645, 7.697, 15.07], [0.646, 7.494, 20.218], [0.933, 9.784, 15.071], [10.744, 6.187, 16.425], [6.158, 8.994, 22.204], [7.323, 6.475, 15.422], [5.266, 3.376, 17.744], [7.356, 2.326, 14.238], [5.923, 4.504, 19.242], [8.325, 0.503, 15.877], [0.539, 3.954, 17.638], [9.472, 7.4, 17.992], [4.172, 8.091, 17.223], [6.343, 7.633, 16.495], [3.436, 1.341, 21.383], [3.093, 6.858, 20.803], [1.675, 5.845, 14.141], [8.147, 3.84, 20.405], [4.673, 9.995, 16.68], [4.192, 6.326, 17.655], [4.43, 7.515, 14.989], [10.424, 5.569, 18.91], [4.958, 2.037, 15.798], [3.87, 6.706, 13.404], [5.309, 2.765, 12.547], [1.056, 3.266, 13.41], [1.169, 0.211, 20.302], [2.13, 2.248, 20.256], [8.528, 5.386, 14.716]]}, "run_times": ["melt and quench of 2 cells with the learned potential PET-MAD, 64 runs (176 atoms): 2,322 to 5,152 s each on 4 vCPUs (AMD EPYC, Intel Xeon).", "r²SCAN relaxation, 127 runs (176 atoms): 468 to 9,899 s each on 16 vCPUs (AMD EPYC, Intel Xeon).", "HSE06 single point, 4 runs (176 atoms): 691 to 1,403 s each on 16 vCPUs (AMD EPYC, Intel Xeon)."]}